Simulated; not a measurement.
{"formula": "Ce2ZrSe5", "space_group": "Pnma", "property": "band gap", "method": {"name": "HSE06, without phonons or spin–orbit coupling", "program": "dft", "known_error": "We have no test on such magnets, and in our tests on 44 magnetic insulators of 3d metals HSE06 missed the measured gap by 0.7 eV on average."}, "notes": ["The remaining notes are on the crystal's structure and ground state.", "r²SCAN leaves the 4f electron of trivalent Ce at the Fermi level, which can make an insulator a metal. A partly filled 4f shell has several states in r²SCAN, and a calculation can end in one that is up to 0.1 eV per atom above the lowest.", "r²SCAN can choose the wrong magnetic order, or give one to a crystal that really has none."], "caution": "The crystal's structure or ground state is in some doubt; see the notes after the results.", "values": {"band_gap_eV": 1.34, "gap_type": "direct", "valence_top_at": "Γ", "conduction_bottom_at": "Γ", "least_direct_gap_eV": 1.34}, "structure": {"cell": {"a": 12.179, "b": 8.417, "c": 7.762}, "sites": [["Ce", "8d", 0.1763, 0.0011, 0.0364], ["Zr", "4c", 0.4919, 0.25, 0.0774], ["Se", "4c", 0.207, 0.25, 0.3231], ["Se", "4c", 0.3153, 0.25, 0.8457], ["Se", "4c", 0.4948, 0.25, 0.4463], ["Se", "8d", 0.0837, 0.0369, 0.6678]], "relaxed_in": "r²SCAN", "starting_structure": "a calculated one from the Materials Project"}, "ground_state": {"method": "r²SCAN", "program": "dft", "energy_above_hull_meV_per_atom": 0, "band_gap_eV": 0.56, "magnetic_order": "ferromagnetic", "kind_of_order_is_decided_in_this_method": false}, "notes_on_the_results": {"notes": ["Both edges belong to the majority spin.", "The remaining notes are on the crystal's structure and ground state.", "The magnetic order is undecided, since the lowest states are too close to rank with confidence.", "The gap depends on the order: in r²SCAN and on the same k-points, another state, with opposed spins and no net moment, has a gap that is 0.14 eV wider."]}, "run_times": {"this_property": ["HSE06 single point with band energies (32 atoms, 8 k-points, bands at 5 k-points, spin-polarised): 52 min on 32 vCPUs (AMD EPYC)."]}}